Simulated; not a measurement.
{"pair": "Fe–W", "atomic_numbers": [26, 74], "series": ["Short-range repulsion between Fe and another atom", "Short-range repulsion between W and another atom"], "about": "The energy of two neutral atoms as they're pushed together, over that of the separate atoms in the same method. It sets how an ion scatters and slows in plasma etching, sputtering and implantation. Each value is that of the lowest electronic state found with the nuclei at rest. A real collision can be too fast to stay in that state, and can eject electrons, and in a solid the neighbours change the last few eV.", "method": "All-electron calculations in PySCF, spin-unrestricted, with scalar relativity (spin-free X2C), Gaussian nuclei, density fitting and no spin–orbit coupling. The basis is Dyall's uncontracted all-electron triple-zeta one, to which we added even-tempered diffuse functions, and d and f functions in its gaps. It has no counterpoise correction. Of the functionals, r²SCAN is the main one, and only ωB97M-V has a term for dispersion.", "search": "At each distance r²SCAN searched the spins and the numbers of filled σ, π, δ and φ orbitals, in the like double-zeta basis, with real orbitals and the symmetry C2v. It moved one electron at a time, tried the neighbouring distances' configurations and orbitals, and tried opposite spins on the two atoms. The other methods ranked up to twelve of its configurations within 2 eV of its lowest, in that basis. Its own lowest few and each of theirs were then run in the triple-zeta basis, where each method gives its lowest. They all start from r²SCAN's orbitals, so they can miss a state that it puts higher or lacks, as where Hartree–Fock would part the two spins further, or slide into another of the same symmetry. No solution's stability was tested, so one may be a saddle point, and too high. For each free atom, up to eight within 2 eV were run in every method. A d-block atom was also run from every high-spin filling of its s and d orbitals, and of their hybrids. Under about 100 eV, Hartree–Fock then made a like search of its own for the pair, and gives the lower of its two results. MP2 and CCSD(T) weren't run on that search's states.", "correlated_methods": "CCSD(T) is unrestricted MP2 in the triple-zeta basis, plus the difference between CCSD(T) and MP2 in the double-zeta one, without its highest empty orbitals. For the pair it's the lowest over the configurations that are lowest in r²SCAN, ωB97M-V or MP2. A run with an amplitude over 0.6 has broken down, and isn't counted, for the pair or for an atom. CCSD(T) also needs the same Hartree–Fock determinant in both bases. So under 100 eV it isn't given where a jump in the difference between their MP2 correlation energies suggests otherwise, as at about 0.2% of points. MP2 and CCSD(T) correlate the outer 44 of the 100 electrons, and are given only at distances where a gap still lies between those and the rest. In MP2 tests of four heavy pairs that freeze shallow shells, that raised the repulsion by up to 4% at 20 to 110 eV, and by up to 16% at a few eV.", "formulas": "ZBL, Kr–C and Molière aren't calculations of this pair. They're the general screened Coulomb formulas that simulators of sputtering and implantation use, with the last two on Firsov's screening length, as in SDTrimSP's manual (Mutzke et al., report IPP 2019-02).", "numerical_checks": "A sample of 89 pairs was searched again, about twice as widely. Atoms with open d shells are the hardest to search, and there is one such atom in 39 of those pairs, and two in 14. Of the sample's 1845 distances, the second search was over 0.05 eV lower at 5 (at worst by 0.08 eV, for Mg–La at 2.2 Å, or 4% of its energy of 2.11 eV), and the first at 4 (at worst by 0.12 eV, for Br–Zr at 2 Å, or 7.1% of its energy of -1.67 eV). At 24 test geometries of 12 pairs, a much finer grid, exact integrals on the same density, and dropping fewer nearly dependent functions each moved r²SCAN's repulsion by at most 0.004 eV, and at most 0.7%.", "lab_check": "This sort of pair hasn't been checked against measurements, which we have only for pairs of noble gases. Pairs of noble gases missed our check against 26 curves of 14 pairs, which were fitted to the scattering of fast beams between 1954 and 1974, and mostly come from one review (Leonas, Sov. Phys. Usp. 15, 266 (1973)). At the middles of those curves, from 0.4 to 78 eV, r²SCAN's closest approach is off by a mean 5.4% (the mark was 5%, the signed mean is +3.7% and the worst 13%), CCSD(T)'s by 5.4% and the ZBL formula's by 9.7%. In its changes between pairs, of a mean 0.61 Å, r²SCAN is off by 21% (the mark was a third), with the right sign in 219 of the 222 over 0.1 Å.", "doubts": ["All the methods lack spin–orbit coupling, which is strong in W. In rough tests of six pairs with W, Pt, Pb or Bi (smeared r²SCAN without spin, in the double-zeta basis), it raised the repulsion by 8 to 48% at 2 to 5 eV, and moved it by up to 5% near 35 eV, and by at most 0.6% over 200 eV. So the last few eV are probably too low, and the free atom's spin needn't be the real one's.", "Some of these results are doubtful; see the notes after them."], "free_atoms_in_r²SCAN": {"Fe": {"spin": 4, "highest_filled_level_eV": -4.53}, "W": {"spin": 6, "highest_filled_level_eV": -4.3}}, "energies_eV": [{"distance_Å": 0.3, "r²SCAN": 10526.5, "LDA": 10505.9, "PBE0": 10521.3, "ωB97M-V": 10525.5, "Hartree–Fock": 10530.0, "ZBL": 11477.6, "Kr–C": 10627.6, "Molière": 11383.5}, {"distance_Å": 0.35, "r²SCAN": 6973.7, "LDA": 6956.5, "PBE0": 6969.8, "ωB97M-V": 6973.6, "Hartree–Fock": 6978.3, "ZBL": 7670.2, "Kr–C": 7070.3, "Molière": 7934.6}, {"distance_Å": 0.4, "r²SCAN": 4711.0, "LDA": 4697.0, "PBE0": 4708.3, "ωB97M-V": 4710.8, "Hartree–Fock": 4714.7, "MP2": 4705.6, "CCSD(T)": 4707.7, "ZBL": 5306.3, "Kr–C": 4858.9, "Molière": 5700.7}, {"distance_Å": 0.45, "r²SCAN": 3274.1, "LDA": 3262.8, "PBE0": 3272.2, "ωB97M-V": 3274.3, "Hartree–Fock": 3277.9, "MP2": 3268.5, "CCSD(T)": 3270.9, "ZBL": 3774.0, "Kr–C": 3427.8, "Molière": 4184.7}, {"distance_Å": 0.5, "r²SCAN": 2340.2, "LDA": 2330.5, "PBE0": 2338.8, "ωB97M-V": 2340.7, "Hartree–Fock": 2344.6, "MP2": 2334.7, "CCSD(T)": 2337.5, "ZBL": 2745.2, "Kr–C": 2471.4, "Molière": 3120.8}, {"distance_Å": 0.6, "r²SCAN": 1258.2, "LDA": 1250.6, "PBE0": 1257.8, "ωB97M-V": 1259.5, "Hartree–Fock": 1264.8, "MP2": 1253.0, "CCSD(T)": 1256.8, "ZBL": 1530.6, "Kr–C": 1353.3, "Molière": 1794.7}, {"distance_Å": 0.7, "r²SCAN": 685.0, "LDA": 679.0, "PBE0": 685.0, "ωB97M-V": 686.1, "Hartree–Fock": 691.7, "MP2": 679.6, "CCSD(T)": 683.4, "ZBL": 899.5, "Kr–C": 781.4, "Molière": 1064.6}, {"distance_Å": 0.8, "r²SCAN": 377.9, "LDA": 373.2, "PBE0": 378.2, "ωB97M-V": 378.9, "Hartree–Fock": 384.6, "MP2": 373.0, "CCSD(T)": 376.7, "ZBL": 549.6, "Kr–C": 469.0, "Molière": 645.3}, {"distance_Å": 0.9, "r²SCAN": 214.4, "LDA": 210.3, "PBE0": 215.0, "ωB97M-V": 215.4, "Hartree–Fock": 221.8, "MP2": 209.7, "CCSD(T)": 213.8, "ZBL": 346.4, "Kr–C": 289.5, "Molière": 397.5}, {"distance_Å": 1.0, "r²SCAN": 123.9, "LDA": 120.0, "PBE0": 124.6, "ωB97M-V": 124.9, "Hartree–Fock": 132.4, "MP2": 118.8, "CCSD(T)": 123.6, "ZBL": 223.9, "Kr–C": 182.5, "Molière": 247.9}, {"distance_Å": 1.1, "r²SCAN": 71.62, "LDA": 67.68, "PBE0": 72.36, "ωB97M-V": 72.6, "Hartree–Fock": 81.07, "MP2": 65.74, "CCSD(T)": 71.69, "ZBL": 148.0, "Kr–C": 116.8, "Molière": 156.2}, {"distance_Å": 1.2, "r²SCAN": 40.39, "LDA": 36.48, "PBE0": 41.28, "ωB97M-V": 41.44, "Hartree–Fock": 50.97, "MP2": 34.21, "CCSD(T)": 40.38, "ZBL": 99.8, "Kr–C": 75.73, "Molière": 99.23}, {"distance_Å": 1.3, "r²SCAN": 21.76, "LDA": 17.91, "PBE0": 22.86, "ωB97M-V": 23.01, "Hartree–Fock": 33.15, "MP2": 14.58, "CCSD(T)": 21.9, "ZBL": 68.52, "Kr–C": 49.54, "Molière": 63.48}, {"distance_Å": 1.4, "r²SCAN": 10.92, "LDA": 7.116, "PBE0": 12.22, "ωB97M-V": 12.39, "Hartree–Fock": 22.53, "MP2": 2.996, "CCSD(T)": 11.19, "ZBL": 47.82, "Kr–C": 32.66, "Molière": 40.85}, {"distance_Å": 1.5, "r²SCAN": 4.799, "LDA": 1.031, "PBE0": 6.206, "ωB97M-V": 6.495, "Hartree–Fock": 15.92, "MP2": -2.447, "CCSD(T)": 5.219, "ZBL": 33.88, "Kr–C": 21.66, "Molière": 26.43}, {"distance_Å": 1.6, "r²SCAN": 1.49, "LDA": -2.25, "PBE0": 2.962, "ωB97M-V": 3.249, "Hartree–Fock": 11.54, "MP2": -3.535, "ZBL": 24.33, "Kr–C": 14.44, "Molière": 17.17}, {"distance_Å": 1.8, "r²SCAN": -1.124, "LDA": -4.516, "PBE0": 0.091, "ωB97M-V": 0.318, "Hartree–Fock": 6.047, "MP2": -3.474, "CCSD(T)": -0.678, "ZBL": 13.0, "Kr–C": 6.497, "Molière": 7.331}, {"distance_Å": 2.0, "r²SCAN": -1.814, "LDA": -4.439, "PBE0": -0.934, "ωB97M-V": -0.751, "Hartree–Fock": 3.073, "MP2": -0.175, "CCSD(T)": -1.298, "ZBL": 7.228, "Kr–C": 2.962, "Molière": 3.169}], "closest_approach": {"about": "The turning point of a head-on collision with that energy in the centre-of-mass frame, by interpolating each method's energies.", "values": [{"energy_eV": 1, "distance_Å": {"r²SCAN": 1.623, "LDA": 1.501, "PBE0": 1.711, "ωB97M-V": 1.732, "MP2": 1.426, "CCSD(T)": 1.644, "ZBL": 2.747, "Kr–C": 2.281, "Molière": 2.279}, "formulas'_errors_in_%_of_r²SCAN's_distance": {"ZBL": 69.2, "Kr–C": 40.5, "Molière": 40.4}, "of_the_methods_but_Hartree–Fock": {"spread_in_%_of_r²SCAN's_distance": 18.8, "against_ZBL": "all stop the atoms closer together"}}, {"energy_eV": 3, "distance_Å": {"r²SCAN": 1.546, "LDA": 1.461, "PBE0": 1.598, "ωB97M-V": 1.611, "MP2": 1.4, "CCSD(T)": 1.561, "ZBL": 2.32, "Kr–C": 1.997, "Molière": 2.013}, "formulas'_errors_in_%_of_r²SCAN's_distance": {"ZBL": 50.1, "Kr–C": 29.2, "Molière": 30.2}, "of_the_methods_but_Hartree–Fock": {"spread_in_%_of_r²SCAN's_distance": 13.6, "against_ZBL": "all stop the atoms closer together"}}, {"energy_eV": 10, "distance_Å": {"r²SCAN": 1.412, "LDA": 1.367, "PBE0": 1.43, "ωB97M-V": 1.434, "Hartree–Fock": 1.644, "MP2": 1.332, "CCSD(T)": 1.416, "ZBL": 1.888, "Kr–C": 1.692, "Molière": 1.727}, "formulas'_errors_in_%_of_r²SCAN's_distance": {"ZBL": 33.7, "Kr–C": 19.8, "Molière": 22.3}, "of_the_methods_but_Hartree–Fock": {"spread_in_%_of_r²SCAN's_distance": 7.2, "against_ZBL": "all stop the atoms closer together"}}, {"energy_eV": 30, "distance_Å": {"r²SCAN": 1.249, "LDA": 1.229, "PBE0": 1.255, "ωB97M-V": 1.255, "Hartree–Fock": 1.325, "MP2": 1.218, "CCSD(T)": 1.249, "ZBL": 1.536, "Kr–C": 1.421, "Molière": 1.471}, "formulas'_errors_in_%_of_r²SCAN's_distance": {"ZBL": 23.0, "Kr–C": 13.7, "Molière": 17.7}, "of_the_methods_but_Hartree–Fock": {"spread_in_%_of_r²SCAN's_distance": 3.0, "against_ZBL": "all stop the atoms closer together"}}, {"energy_eV": 100, "distance_Å": {"r²SCAN": 1.039, "LDA": 1.032, "PBE0": 1.041, "ωB97M-V": 1.041, "Hartree–Fock": 1.057, "MP2": 1.03, "CCSD(T)": 1.039, "ZBL": 1.199, "Kr–C": 1.136, "Molière": 1.198}, "formulas'_errors_in_%_of_r²SCAN's_distance": {"ZBL": 15.4, "Kr–C": 9.3, "Molière": 15.3}, "of_the_methods_but_Hartree–Fock": {"spread_in_%_of_r²SCAN's_distance": 1.1, "against_ZBL": "all stop the atoms closer together"}}, {"energy_eV": 300, "distance_Å": {"r²SCAN": 0.84, "LDA": 0.838, "PBE0": 0.84, "ωB97M-V": 0.841, "Hartree–Fock": 0.844, "MP2": 0.838, "CCSD(T)": 0.84, "ZBL": 0.932, "Kr–C": 0.892, "Molière": 0.959}, "formulas'_errors_in_%_of_r²SCAN's_distance": {"ZBL": 11.0, "Kr–C": 6.2, "Molière": 14.2}, "of_the_methods_but_Hartree–Fock": {"spread_in_%_of_r²SCAN's_distance": 0.4, "against_ZBL": "all stop the atoms closer together"}}, {"energy_eV": 1000, "distance_Å": {"r²SCAN": 0.638, "LDA": 0.636, "PBE0": 0.638, "ωB97M-V": 0.638, "Hartree–Fock": 0.639, "MP2": 0.637, "CCSD(T)": 0.637, "ZBL": 0.679, "Kr–C": 0.654, "Molière": 0.712}, "formulas'_errors_in_%_of_r²SCAN's_distance": {"ZBL": 6.6, "Kr–C": 2.6, "Molière": 11.7}, "of_the_methods_but_Hartree–Fock": {"spread_in_%_of_r²SCAN's_distance": 0.2, "against_ZBL": "all stop the atoms closer together"}}, {"energy_eV": 3000, "distance_Å": {"r²SCAN": 0.4627, "LDA": 0.4622, "PBE0": 0.4626, "ωB97M-V": 0.4627, "Hartree–Fock": 0.4629, "MP2": 0.4624, "CCSD(T)": 0.4625, "ZBL": 0.4857, "Kr–C": 0.47, "Molière": 0.507}, "formulas'_errors_in_%_of_r²SCAN's_distance": {"ZBL": 5.0, "Kr–C": 1.6, "Molière": 9.6}, "of_the_methods_but_Hartree–Fock": {"spread_in_%_of_r²SCAN's_distance": 0.1, "against_ZBL": "all stop the atoms closer together"}}]}, "momentum_transfer_cross_section": {"about": "The classical scattering integral of 1 − cos θ over the impact area, at that energy in the centre-of-mass frame, by our own quadrature. A calculated curve counts only where it's positive, so the pair's attraction is left out. The nuclear stopping is the energy that the moving atom loses to one at rest, integrated over the impact area, and so is that area times half its loss in a head-on collision. It's for the elements' mean masses, and leaves out electronic stopping.", "values": [{"energy_eV": 100, "area_Å²": {"r²SCAN": 3.84, "LDA": 3.78, "PBE0": 3.84, "ωB97M-V": 3.84, "MP2": 3.77, "CCSD(T)": 3.83, "ZBL": 5.24, "Kr–C": 4.64, "Molière": 5.1}, "formulas'_errors_in_%_of_r²SCAN's_area": {"ZBL": 36.5, "Kr–C": 21.0, "Molière": 32.9}, "nuclear_stopping": {"Fe on W": {"energy_in_the_laboratory_eV": 130, "eV_Å²": {"r²SCAN": 179.0, "ZBL": 244.0}}, "W on Fe": {"energy_in_the_laboratory_eV": 429, "eV_Å²": {"r²SCAN": 588.0, "ZBL": 803.0}}}}, {"energy_eV": 300, "area_Å²": {"r²SCAN": 2.57, "LDA": 2.56, "PBE0": 2.57, "ωB97M-V": 2.57, "MP2": 2.57, "CCSD(T)": 2.57, "ZBL": 3.23, "Kr–C": 2.95, "Molière": 3.36}, "formulas'_errors_in_%_of_r²SCAN's_area": {"ZBL": 25.6, "Kr–C": 14.6, "Molière": 30.6}, "nuclear_stopping": {"Fe on W": {"energy_in_the_laboratory_eV": 391, "eV_Å²": {"r²SCAN": 360.0, "ZBL": 452.0}}, "W on Fe": {"energy_in_the_laboratory_eV": 1288, "eV_Å²": {"r²SCAN": 1180.0, "ZBL": 1490.0}}}}, {"energy_eV": 1000, "area_Å²": {"r²SCAN": 1.53, "LDA": 1.52, "PBE0": 1.53, "ωB97M-V": 1.53, "MP2": 1.53, "CCSD(T)": 1.53, "ZBL": 1.78, "Kr–C": 1.65, "Molière": 1.94}, "formulas'_errors_in_%_of_r²SCAN's_area": {"ZBL": 16.3, "Kr–C": 7.6, "Molière": 26.9}, "nuclear_stopping": {"Fe on W": {"energy_in_the_laboratory_eV": 1304, "eV_Å²": {"r²SCAN": 712.0, "ZBL": 828.0}}, "W on Fe": {"energy_in_the_laboratory_eV": 4292, "eV_Å²": {"r²SCAN": 2350.0, "ZBL": 2730.0}}}}, {"energy_eV": 3000, "area_Å²": {"r²SCAN": 0.854, "LDA": 0.852, "PBE0": 0.853, "ωB97M-V": 0.854, "MP2": 0.853, "CCSD(T)": 0.853, "ZBL": 0.947, "Kr–C": 0.883, "Molière": 1.04}, "formulas'_errors_in_%_of_r²SCAN's_area": {"ZBL": 10.9, "Kr–C": 3.5, "Molière": 22.3}, "nuclear_stopping": {"Fe on W": {"energy_in_the_laboratory_eV": 3911, "eV_Å²": {"r²SCAN": 1190.0, "ZBL": 1320.0}}, "W on Fe": {"energy_in_the_laboratory_eV": 12876, "eV_Å²": {"r²SCAN": 3930.0, "ZBL": 4360.0}}}}]}, "electronic_states": {"about": "In r²SCAN. The screening is the energy as a share of the bare nuclei's repulsion. The spin is the excess of electrons with one spin over those with the other, or 2S. Where S² is well over S(S + 1), the determinant mixes several spin states, and its spin needn't be the true ground state's. Other methods' spins are given where their lowest configuration's differs. A dipole is positive if the second atom's end is. The next configuration's energy is over the lowest's, and is given only where one that was run lies within 1 eV. It has to differ in its numbers of σ, π, δ or φ electrons, or of doubly filled orbitals.", "values": [{"distance_Å": 0.3, "screening": 0.114, "electrons": "36 σ, 42 π, 18 δ, 4 φ", "spin": 4, "S²": 6.03, "highest_filled_level_eV": -5.46, "dipole_D": -0.9, "next_configuration_eV": 0.01, "starts_tried": 20}, {"distance_Å": 0.35, "screening": 0.0881, "electrons": "35 σ, 42 π, 19 δ, 4 φ", "spin": 4, "S²": 6.01, "highest_filled_level_eV": -6.3, "dipole_D": 0.94, "starts_tried": 18}, {"distance_Å": 0.4, "screening": 0.068, "electrons": "36 σ, 42 π, 18 δ, 4 φ", "spin": 4, "S²": 6.03, "highest_filled_level_eV": -5.59, "dipole_D": -2.1, "spin_in_other_methods": {"LDA": 0, "ωB97M-V": 0}, "next_configuration_eV": 0.22, "starts_tried": 22}, {"distance_Å": 0.45, "screening": 0.0532, "electrons": "36 σ, 42 π, 18 δ, 4 φ", "spin": 4, "S²": 6.01, "highest_filled_level_eV": -4.53, "dipole_D": -1.13, "next_configuration_eV": 0.32, "starts_tried": 31}, {"distance_Å": 0.5, "screening": 0.0422, "electrons": "36 σ, 42 π, 18 δ, 4 φ", "spin": 4, "S²": 6.01, "highest_filled_level_eV": -4.24, "dipole_D": -0.81, "next_configuration_eV": 0.35, "starts_tried": 23}, {"distance_Å": 0.6, "screening": 0.0272, "electrons": "36 σ, 42 π, 18 δ, 4 φ", "spin": 4, "S²": 6.01, "highest_filled_level_eV": -3.14, "dipole_D": 0.32, "next_configuration_eV": 0.04, "starts_tried": 27}, {"distance_Å": 0.7, "screening": 0.0173, "electrons": "38 σ, 42 π, 16 δ, 4 φ", "spin": 2, "S²": 2.37, "highest_filled_level_eV": -4.82, "dipole_D": 0.59, "next_configuration_eV": 0.38, "starts_tried": 27}, {"distance_Å": 0.8, "screening": 0.0109, "electrons": "38 σ, 42 π, 16 δ, 4 φ", "spin": 2, "S²": 2.13, "highest_filled_level_eV": -4.45, "dipole_D": 0.5, "next_configuration_eV": 0.66, "starts_tried": 20}, {"distance_Å": 0.9, "screening": 0.00697, "electrons": "38 σ, 42 π, 16 δ, 4 φ", "spin": 2, "S²": 2.14, "highest_filled_level_eV": -4.36, "dipole_D": 0.64, "next_configuration_eV": 0.57, "starts_tried": 18}, {"distance_Å": 1.0, "screening": 0.00447, "electrons": "38 σ, 42 π, 16 δ, 4 φ", "spin": 2, "S²": 2.15, "highest_filled_level_eV": -4.29, "dipole_D": 0.74, "next_configuration_eV": 0.3, "starts_tried": 22}, {"distance_Å": 1.1, "screening": 0.00284, "electrons": "38 σ, 41 π, 17 δ, 4 φ", "spin": 2, "S²": 2.07, "highest_filled_level_eV": -3.63, "dipole_D": 0.22, "spin_in_other_methods": {"Hartree–Fock": 0}, "next_configuration_eV": 0.11, "starts_tried": 23}, {"distance_Å": 1.2, "screening": 0.00175, "electrons": "39 σ, 40 π, 17 δ, 4 φ", "spin": 2, "S²": 2.01, "highest_filled_level_eV": -3.59, "dipole_D": 0.14, "spin_in_other_methods": {"Hartree–Fock": 0}, "next_configuration_eV": 0.07, "starts_tried": 35}, {"distance_Å": 1.3, "screening": 0.00102, "electrons": "39 σ, 40 π, 17 δ, 4 φ", "spin": 2, "S²": 2.01, "highest_filled_level_eV": -3.64, "dipole_D": 0.28, "next_configuration_eV": 0.32, "starts_tried": 35}, {"distance_Å": 1.4, "screening": 0.000552, "electrons": "39 σ, 40 π, 17 δ, 4 φ", "spin": 2, "S²": 2.01, "highest_filled_level_eV": -3.69, "dipole_D": 0.49, "next_configuration_eV": 0.4, "starts_tried": 36}, {"distance_Å": 1.5, "screening": 0.00026, "electrons": "39 σ, 40 π, 17 δ, 4 φ", "spin": 2, "S²": 2.02, "highest_filled_level_eV": -3.75, "dipole_D": 0.71, "next_configuration_eV": 0.33, "starts_tried": 34}, {"distance_Å": 1.6, "screening": 8.61e-05, "electrons": "39 σ, 40 π, 17 δ, 4 φ", "spin": 2, "S²": 2.03, "highest_filled_level_eV": -3.82, "dipole_D": 0.85, "spin_in_other_methods": {"MP2": 0}, "next_configuration_eV": 0.29, "starts_tried": 34}, {"distance_Å": 1.8, "screening": -7.3e-05, "electrons": "39 σ, 40 π, 17 δ, 4 φ", "spin": 2, "S²": 2.88, "highest_filled_level_eV": -3.87, "dipole_D": 1.2, "spin_in_other_methods": {"MP2": 4}, "next_configuration_eV": 0.57, "starts_tried": 35}, {"distance_Å": 2.0, "screening": -0.000131, "electrons": "39 σ, 40 π, 17 δ, 4 φ", "spin": 2, "S²": 3.71, "highest_filled_level_eV": -3.86, "dipole_D": 1.2, "next_configuration_eV": 0.51, "starts_tried": 50}]}, "convergence_with_the_basis": [{"distance_Å": 0.45, "r²SCAN_eV": {"double_zeta": 3314.1, "triple_zeta": 3274.1, "quadruple_zeta": 3270.4}, "triple_over_quadruple_in_%": 0.1}, {"distance_Å": 0.8, "r²SCAN_eV": {"double_zeta": 385.7, "triple_zeta": 377.9, "quadruple_zeta": 376.8}, "triple_over_quadruple_in_%": 0.3}, {"distance_Å": 1.3, "r²SCAN_eV": {"double_zeta": 22.32, "triple_zeta": 21.76, "quadruple_zeta": 21.53}, "triple_over_quadruple_in_%": 1.1}, {"distance_Å": 1.5, "r²SCAN_eV": {"double_zeta": 5.027, "triple_zeta": 4.799, "quadruple_zeta": 4.693}, "triple_over_quadruple_in_%": 2.3}], "against_VASP": {"about": "How close VASP's PAW files can come. These are other runs than those above: r²SCAN without spin and with Fermi smearing of 0.3 eV, for the pair and its atoms, so that both codes treat spin and occupations alike. The values are free energies. VASP had its PBE-made files, a cubic box of 11 Å and the stated cutoff. Its error is against PySCF with all electrons, and includes those of its frozen cores, its overlapping spheres, its cutoff and its box, and that of PySCF's basis. The box's reached 3.5% in tests with Cs, at 3 eV. VASP's error is given as a percentage only where the all-electron repulsion is over 3 eV. A null is a run that didn't converge or finish, as VASP's may not where its spheres overlap far.", "values": [{"distance_Å": 1.0, "all_electrons_eV": 118.2, "VASP_eV": {"Fe and W at 400 eV": 43.35, "Fe_pv and W_sv at 400 eV": 149.4, "Fe_sv_GW and W_sv_GW at 900 eV": 143.0}, "error_in_%": {"Fe and W at 400 eV": -63.3, "Fe_pv and W_sv at 400 eV": 26.4, "Fe_sv_GW and W_sv_GW at 900 eV": 20.9}}, {"distance_Å": 1.1, "all_electrons_eV": 65.68, "VASP_eV": {"Fe and W at 400 eV": 21.39, "Fe_pv and W_sv at 400 eV": 83.21, "Fe_sv_GW and W_sv_GW at 900 eV": 77.98}, "error_in_%": {"Fe and W at 400 eV": -67.4, "Fe_pv and W_sv at 400 eV": 26.7, "Fe_sv_GW and W_sv_GW at 900 eV": 18.7}}, {"distance_Å": 1.2, "all_electrons_eV": 34.49, "VASP_eV": {"Fe and W at 400 eV": 8.861, "Fe_pv and W_sv at 400 eV": 44.72, "Fe_sv_GW and W_sv_GW at 900 eV": 39.69}, "error_in_%": {"Fe and W at 400 eV": -74.3, "Fe_pv and W_sv at 400 eV": 29.7, "Fe_sv_GW and W_sv_GW at 900 eV": 15.1}}, {"distance_Å": 1.3, "all_electrons_eV": 15.98, "VASP_eV": {"Fe and W at 400 eV": 1.774, "Fe_pv and W_sv at 400 eV": 22.46, "Fe_sv_GW and W_sv_GW at 900 eV": 17.93}, "error_in_%": {"Fe and W at 400 eV": -88.9, "Fe_pv and W_sv at 400 eV": 40.6, "Fe_sv_GW and W_sv_GW at 900 eV": 12.2}}, {"distance_Å": 1.4, "all_electrons_eV": 5.189, "VASP_eV": {"Fe and W at 400 eV": -2.584, "Fe_pv and W_sv at 400 eV": 9.554, "Fe_sv_GW and W_sv_GW at 900 eV": 5.906}, "error_in_%": {"Fe and W at 400 eV": -149.8, "Fe_pv and W_sv at 400 eV": 84.1, "Fe_sv_GW and W_sv_GW at 900 eV": 13.8}}, {"distance_Å": 1.5, "all_electrons_eV": -0.911, "VASP_eV": {"Fe and W at 400 eV": -5.114, "Fe_pv and W_sv at 400 eV": 2.059, "Fe_sv_GW and W_sv_GW at 900 eV": -0.61}}, {"distance_Å": 1.6, "all_electrons_eV": -4.202, "VASP_eV": {"Fe and W at 400 eV": -6.419, "Fe_pv and W_sv at 400 eV": -2.254, "Fe_sv_GW and W_sv_GW at 900 eV": -4.054}}, {"distance_Å": 1.8, "all_electrons_eV": -6.475, "VASP_eV": {"Fe and W at 400 eV": -7.073, "Fe_pv and W_sv at 400 eV": -5.815, "Fe_sv_GW and W_sv_GW at 900 eV": -6.429}}, {"distance_Å": 2.0, "all_electrons_eV": -6.301, "VASP_eV": {"Fe and W at 400 eV": -6.444, "Fe_pv and W_sv at 400 eV": -6.122, "Fe_sv_GW and W_sv_GW at 900 eV": -6.279}}, {"distance_Å": 2.2, "all_electrons_eV": null, "VASP_eV": {"Fe and W at 400 eV": -5.391, "Fe_pv and W_sv at 400 eV": -5.308, "Fe_sv_GW and W_sv_GW at 900 eV": -5.362}}]}, "notes_on_the_results": {"doubts": ["CCSD(T) isn't given at 1.6 Å, where its two bases seem to have ended in unlike determinants.", "At 1.1, 1.5 Å a coupled-cluster amplitude is over 0.25, so one determinant describes the pair poorly, and MP2 and CCSD(T) are less sure there.", "At 1.2, 1.3, 1.4, 1.5, 1.8 Å MP2 is over 1.5 eV and over 10% from CCSD(T), so its second order isn't enough there."]}, "run_times": ["a free atom's levels in PySCF, in r²SCAN and then Hartree–Fock, to choose its frozen core, 2 runs (1 atoms): 9 to 18 s each on 16 vCPUs (AMD EPYC).", "all-electron runs of a free atom in PySCF: a search of its configurations in r²SCAN, and then LDA, PBE0, ωB97M-V, Hartree–Fock, MP2 and CCSD(T), 2 runs (1 atoms): 110 to 309 s each on 16 vCPUs (AMD EPYC, Intel Xeon).", "all-electron runs of the pair at each distance in PySCF: a search of its configurations in r²SCAN, and then LDA, PBE0, ωB97M-V, Hartree–Fock, MP2 and CCSD(T) (2 atoms): 24,613 s on 32 vCPUs (Intel Xeon).", "a search of the pair's configurations, in all-electron Hartree–Fock in PySCF (2 atoms): 11,309 s on 16 vCPUs (AMD EPYC).", "all-electron runs of a free atom in PySCF, from each high-spin filling of its s and d orbitals: r²SCAN, LDA, PBE0, ωB97M-V, Hartree–Fock, MP2 and CCSD(T), 2 runs (1 atoms): 98 to 292 s each on 16 vCPUs (AMD EPYC, Intel Xeon).", "all-electron r²SCAN single points without spin in PySCF, of the pair and its atoms (2 atoms): 426 s on 16 vCPUs (AMD EPYC)."]}